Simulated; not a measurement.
{"formula": "La6CrSn2S14", "space_group": "P1", "property": "band gap and magnetic moments under pressure", "method": {"name": "r²SCAN, from cells of slightly less and more volume with the shape and atoms relaxed, at 0 K", "program": "dft", "known_error": "In our tests of r²SCAN on nine mostly stiff crystals without moments, the gap's dE/d ln V was on average 1.0 eV from the measured one and its dE/dP 7 meV per GPa, though a soft crystal's error per GPa can be many times that, and those tests say nothing of a magnet's slopes."}, "notes": ["The slopes leave out spin–orbit coupling, which can change them.", "The remaining notes are on the crystal's structure and ground state.", "r²SCAN can choose the wrong magnetic order, or give one to a crystal that really has none."], "caution": "Some of these results are doubtful; see the notes after them.", "values": {"gap_slope_with_pressure_meV_per_GPa": -7.6, "gap_slope_with_log_volume_eV": 0.44, "least_direct_gap_slope_with_log_volume_eV": 0.24, "log_moment_slope_with_log_volume": 0.06, "hydrostatic_bulk_modulus_GPa": 57.7}, "structure": {"cell": {"a": 6.059, "b": 10.254, "c": 10.36, "alpha": 60.85, "beta": 89.52, "gamma": 89.92}, "sites": [["La", "1a", 0, 0, 0], ["La", "1a", 0.0004, 0.0938, 0.4173], ["La", "1a", 0.0065, 0.577, 0.505], ["La", "1a", 0.5005, 0.4507, 0.2758], ["La", "1a", 0.5044, 0.3522, 0.8629], ["La", "1a", 0.5064, 0.8675, 0.7723], ["Cr", "1a", 0.2811, 0.2243, 0.6367], ["Sn", "1a", 0.4242, 0.8943, 0.3029], ["Sn", "1a", 0.9302, 0.5515, 0.9733], ["S", "1a", 0.032, 0.3856, 0.3759], ["S", "1a", 0.0552, 0.3125, 0.7827], ["S", "1a", 0.057, 0.9901, 0.7305], ["S", "1a", 0.2582, 0.1354, 0.1576], ["S", "1a", 0.2589, 0.739, 0.216], ["S", "1a", 0.2603, 0.8027, 0.544], ["S", "1a", 0.3181, 0.5586, 0.9678], ["S", "1a", 0.5014, 0.4595, 0.5491], ["S", "1a", 0.5067, 0.1374, 0.49], ["S", "1a", 0.5309, 0.0605, 0.9003], ["S", "1a", 0.7629, 0.3101, 0.1208], ["S", "1a", 0.7635, 0.7111, 0.0553], ["S", "1a", 0.7685, 0.6417, 0.7325], ["S", "1a", 0.8124, 0.8876, 0.3109]], "relaxed_in": "r²SCAN", "starting_structure": "a guess, made by putting other elements into a known structure and scaling its cell"}, "ground_state": {"method": "r²SCAN", "program": "dft", "energy_above_hull_meV_per_atom": 23, "band_gap_eV": 0.86, "band_gap_with_spin_orbit_eV": 0.85, "magnetic_order": "antiferromagnetic"}, "notes_on_the_results": {"notes": ["With 2% less and more volume (steps of 0.02 in ln V), and the shape and atoms relaxed, in the same magnetic order, the pressure changes by +1.22 and −1.09 GPa, which is a bulk modulus of 57.7 GPa. Each 1% of volume changes a by 0.48%, b by 0.27% and c by 0.25%, and the angles too.", "The r²SCAN gap changes by −6 meV when squeezed and by +11 meV when stretched, so dE/d ln V is 0.44 eV and dE/dP is −7.6 meV per GPa. The two sides differ, so that slope is rough.", "The least direct gap changes by −2 meV when squeezed and by +8 meV when stretched, so its dE/d ln V is 0.24 eV and its dE/dP is −4.2 meV per GPa. The two sides differ, so that slope is rough.", "The integral of the spin density's size, which is 0.19 μB per atom, changes by −0.11% when squeezed and by +0.11% when stretched, so d ln m/d ln V is 0.06.", "A slope of under 1 eV in the volume is within the method's error, so even its sign is unsure.", "The remaining notes are on the crystal's structure and ground state.", "The crystal's relaxation began in space group P3 with 23 atoms in the primitive cell, and didn't keep that symmetry.", "Without a U, the gap in r²SCAN of a compound with moments on an open d shell can be several times too narrow."]}, "run_times": {"this_property": ["r²SCAN relaxation in a fixed cell, 11 runs (46 atoms, 48 k-points, spin-polarised): from 3.0 min (3 steps) to 7.2 min (5 steps) on 16 vCPUs (AMD EPYC), summing to 53 min.", "r²SCAN single point with band energies, 3 runs (46 atoms, 48 k-points, bands at 71 k-points, spin-polarised): 4.1 to 6.0 min each on 16 vCPUs (AMD EPYC), summing to 15 min.", "Together these used 18 vCPU-hours."]}}